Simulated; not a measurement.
{"subject": "A step of wet etching: the Si–O bond of Si(OH)F₂–OSiH₃, attacked in water by water, with 2 further water molecules", "context": "The cluster is a free molecule that stands for one site of SiO₂, with no lattice to hold it. The etchant is met in rinses and every aqueous bath. Clusters and etchants are crossed systematically, so this needn't be a workable etch, and one step's rate isn't a film's etch rate.", "cluster_smiles": "O[Si:1](F)(F)[O:2][SiH3]", "etchant_smiles": "[OH2:3]", "numbered_atoms": "1 is the centre, 2 leaves it, and 3 or an atom like it attacks. Protons on N, O, S and halogens are free to move, so the names are of the starting forms.", "total_charge": 0, "method": {"search": "A learned potential (OrbMol-v2), with a correction for the solvent that we fitted to DFT, searched at random for the complexes, intermediates and saddles, with protons passing directly or by way of the other molecules. It kept only paths on which the named etchant breaks the named bond, though a water may bind the centre too, and which leave the cluster's other bonds whole. So an attack by another of the molecules, on another bond or on a capping group may be faster. Most of that search ran on a quicker network that we taught to copy the potential, which then refined the lowest. All structures are closed shells, so no path by way of radicals, or of the solid's own electrons and holes, was searched.", "structures_and_vibrations": "B3LYP-D4 in PySCF, in a C-PCM continuum of water with SMD's radii (but at least 2 Å for metals), then converged the lowest candidates, followed each saddle downhill to both its ends by relaxations in short steps, and gave the vibrations, by differences of its forces. Its basis is def2-SVP on H to F, and def2-TZVP on heavier atoms without the main groups' f functions, with diffuse functions on N, chalcogens and halogens. Every structure, vibration and energy here is from DFT or beyond. ", "energies": "Final energies are single points by PySCF, in the def2-TZVPD basis with density fitting, in SMD's continuum of water at 25 °C, with SMD18's radii for Br and I and at least 2 Å for each metal. Elements past Kr have def2's scalar-relativistic core potentials, and there is no other relativity, no spin–orbit coupling and no counterpoise correction. The second continuum is C-PCM, with 1.2 times the van der Waals radii (1.32 Å for H, and at least 2.4 Å for metals) and no surface tensions. The values in a vacuum are on the same structures. There most ions with two or more negative charges don't bind their last electrons, which only the basis holds in. CCSD(T) is a composite estimate of its basis limit in a vacuum, with ωB97M-V's solvation energy added: Hartree–Fock in quadruple zeta, MP2's correlation extrapolated from triple and quadruple zeta (both by PySCF), and Psi4's DLPNO-CCSD(T) less its local MP2 in triple zeta, with its normal cut-offs, but for a tight one on pairs and looser ones on triples. The bases are jun-cc-pV(n+d)Z for H, B to F and Al to Cl, cc-pwCVnZ for the d block, and aug-cc-pwCVnZ less its highest diffuse shell for the heavier p block, with core potentials from Cu on. The d block's outer cores and the heavier p block's d shells are correlated, and other cores are frozen. On 14 small reactions of ours, the local approximation was 0.014 eV (0.6% of their mean size) from canonical CCSD(T) on average, and at most 0.04 eV (3%), and bound every complex a little too weakly.", "charges_and_bond_orders": "Charges, Wiberg's bond orders (both in intrinsic atomic orbitals) and frontier levels are ωB97M-V's in SMD. Atoms are numbered by their lines in that point's own structure, and angles are in degrees.", "free_energies": "A free energy adds to each method's energy the zero-point and thermal terms of a rigid rotor and harmonic oscillator, with Grimme's free-rotor entropy for soft modes, at 1 mol/L. Each state is the lowest arrangement that was found for it, with no symmetry number or entropy of conformers, so values are for one bond. Changes of conformer and of hydrogen bonds, the moves of protons away from an intermediate's centre or within the reactants' and products' complexes, and a metal's uptake of water are all taken to be fast.", "barriers_and_rates": "The barrier is the largest rise in free energy along the path, from the separate reactants, their complex, or any intermediate that is reached before that rise's top. B3LYP-D4, with estimated thermal terms, judges which minima off the path are so reached. But where such a minimum seemed deep enough to raise the barrier, and its way in lay within about 30 kJ/mol of that top, ωB97M-V at 25 °C settles it for all methods. Every method's barrier is along the path that is lowest by ωB97M-V, which needn't be its own lowest. Rates are Eyring's, with no tunnelling or recrossing. The continuum is that of pure water at 25 °C at every temperature, which is a rough stand-in for a hot or concentrated bath, and its own entropy is counted in the energy. Bringing molecules together costs a gas's entropy here, so a barrier from the separate reactants probably grows too fast with temperature, by roughly 15 kJ/mol in 100 K, and these rates give no reliable activation energy."}, "known_errors": "These calculations missed their check against measurements, in every method. On 31 measured rates of molecules in water, ωB97M-V's barriers are 13 kJ/mol (17%) off on average, which is over a hundredfold in rate. It orders 49 of 53 clearly different pairs of molecules' rates rightly, but its differences are about as far off as the measured ones are large. Against 19 etch rates of Si, Ge and their compounds, each taken as one site's barrier, it's 27 kJ/mol (30%) off, and orders only 16 of 21 clear pairs rightly, so it doesn't predict selectivities. Its 22 activation energies are 30 kJ/mol (51%) too low on average. No molecule tested an oxidation, fluoride's attack on Si, or any bond of Si or Ge but Si–O, and nothing tested HfO₂, ZrO₂, a low-k film or any III–V compound but AlN. For Si–O bonds, ωB97M-V's barriers are 13 kJ/mol (19%) too high on average for four methylsiloxanes with H₃O⁺ and OH⁻, but 30 (30%) too low against six etch rates of silica. In our own tests, three new searches in place of the one, with an earlier and less thorough way of following them up, moved 102 barriers by 4 kJ/mol (6%) on average, 13 of them by over 10, and by at most 26. Converging and vibrating the structures again in a triple-zeta basis on every atom moved 21 smaller cases' barriers by 1.2 kJ/mol (1.4%) on average, and by at most 4. The forces leave out the grid's response. Adding it, on a finer grid, moved 34 structures' free energies by 0.3 kJ/mol on average (0.4% of a typical barrier), and by at most 3.", "separate_reactants": {"about": "The zero of every level is the cluster alone at 1 mol/L, and the etchant together with its waters at 18.4 mol/L, which is pure water's 55.3 shared among such clusters, each in the continuum.", "cluster": {"centre": "Si2", "centre's_charge": 2.09, "centre's_neighbours": [{"atoms": "Si2–O5", "group": "O(Si), which leaves", "length_ang": 1.585, "bond_order": 0.78, "charge": -1.02, "hydrogen_bonds_accepted": 0}, {"atoms": "Si2–O1", "group": "OH", "length_ang": 1.609, "bond_order": 0.79, "charge": -0.91, "hydrogen_bonds_accepted": 0, "angle_from_the_leaving_atom": 111}, {"atoms": "Si2–F3", "group": "F", "length_ang": 1.598, "bond_order": 0.64, "charge": -0.58, "hydrogen_bonds_accepted": 0, "angle_from_the_leaving_atom": 110}, {"atoms": "Si2–F4", "group": "F", "length_ang": 1.598, "bond_order": 0.64, "charge": -0.58, "hydrogen_bonds_accepted": 0, "angle_from_the_leaving_atom": 110}], "highest_filled_eV": -11.554, "lowest_empty_eV": 0.622, "imaginary_modes_counted_as_real_per_cm": ["61i"]}, "etchant_with_its_waters": {"molecules": "3 H₂O", "highest_filled_eV": -11.383}}, "mechanism": "associative: the centre takes a new group, and the bond breaks afterwards", "lowest_path_found": [{"point": "the reactants' complex", "molecules": "Si₂H₄O₂F₂ + 3 H₂O", "free_energy_at_25_C_kJ_per_mol": {"ωB97M-V": 13.0, "PBE0-D3(BJ)": 5.9, "r²SCAN-D4": 4.5, "LC-ωPBE-D3(BJ)": 12.8, "CCSD(T)": 17.4, "ωB97M-V in C-PCM": 13.2}, "energy_without_thermal_terms_by_ωB97M-V_kJ_per_mol": -39.3, "centre": "Si2", "centre's_charge": 2.07, "centre's_neighbours": [{"atoms": "Si2–O5", "group": "O(Si), which leaves", "length_ang": 1.598, "bond_order": 0.77, "charge": -1.02, "hydrogen_bonds_accepted": 0}, {"atoms": "Si2–O1", "group": "OH", "length_ang": 1.602, "bond_order": 0.81, "charge": -0.92, "hydrogen_bonds_accepted": 1, "angle_from_the_leaving_atom": 115}, {"atoms": "Si2–F3", "group": "F", "length_ang": 1.599, "bond_order": 0.64, "charge": -0.58, "hydrogen_bonds_accepted": 0, "angle_from_the_leaving_atom": 108}, {"atoms": "Si2–F4", "group": "F", "length_ang": 1.597, "bond_order": 0.64, "charge": -0.58, "hydrogen_bonds_accepted": 0, "angle_from_the_leaving_atom": 110}]}, {"point": "saddle 1", "what": "Between the two ends of its descents, Si2–O7 forms and H10 moves from O7 to O9.", "unstable_mode_per_cm": "142i", "that_mode_mostly_changes": ["Si2–O7"], "free_energy_at_25_C_kJ_per_mol": {"ωB97M-V": 52.7, "PBE0-D3(BJ)": 55.1, "r²SCAN-D4": 49.3, "LC-ωPBE-D3(BJ)": 56.2, "CCSD(T)": 61.4, "ωB97M-V in C-PCM": 55.4}, "energy_without_thermal_terms_by_ωB97M-V_kJ_per_mol": -4.2, "centre": "Si2", "centre's_charge": 2.01, "centre's_neighbours": [{"atoms": "Si2–O5", "group": "O(Si), which leaves", "length_ang": 1.625, "bond_order": 0.72, "charge": -1.02, "hydrogen_bonds_accepted": 0}, {"atoms": "Si2–O1", "group": "OH", "length_ang": 1.664, "bond_order": 0.71, "charge": -0.93, "hydrogen_bonds_accepted": 0, "angle_from_the_leaving_atom": 103}, {"atoms": "Si2–F3", "group": "F", "length_ang": 1.61, "bond_order": 0.62, "charge": -0.58, "hydrogen_bonds_accepted": 0, "angle_from_the_leaving_atom": 116}, {"atoms": "Si2–F4", "group": "F", "length_ang": 1.617, "bond_order": 0.62, "charge": -0.58, "hydrogen_bonds_accepted": 0, "angle_from_the_leaving_atom": 116}, {"atoms": "Si2–O7", "group": "OH₂", "length_ang": 2.176, "bond_order": 0.27, "charge": -0.72, "hydrogen_bonds_accepted": 0, "angle_from_the_leaving_atom": 87}]}, {"point": "intermediate 1", "what": "an adduct", "molecules": "Si₂H₅O₃F₂⁻ + H₃O⁺ + H₂O", "free_energy_at_25_C_kJ_per_mol": {"ωB97M-V": 36.7, "PBE0-D3(BJ)": 34.2, "r²SCAN-D4": 23.9, "LC-ωPBE-D3(BJ)": 36.4, "CCSD(T)": 50.8, "ωB97M-V in C-PCM": 45.9}, "energy_without_thermal_terms_by_ωB97M-V_kJ_per_mol": -31.0, "centre": "Si2", "centre's_charge": 1.96, "centre's_neighbours": [{"atoms": "Si2–O5", "group": "O(Si), which leaves", "length_ang": 1.659, "bond_order": 0.69, "charge": -1.02, "hydrogen_bonds_accepted": 0}, {"atoms": "Si2–O1", "group": "OH", "length_ang": 1.685, "bond_order": 0.68, "charge": -0.88, "hydrogen_bonds_accepted": 1, "angle_from_the_leaving_atom": 122}, {"atoms": "Si2–F3", "group": "F", "length_ang": 1.731, "bond_order": 0.48, "charge": -0.65, "hydrogen_bonds_accepted": 0, "angle_from_the_leaving_atom": 91}, {"atoms": "Si2–F4", "group": "F", "length_ang": 1.691, "bond_order": 0.5, "charge": -0.66, "hydrogen_bonds_accepted": 0, "angle_from_the_leaving_atom": 91}, {"atoms": "Si2–O8", "group": "OH", "length_ang": 1.704, "bond_order": 0.63, "charge": -0.85, "hydrogen_bonds_accepted": 1, "angle_from_the_leaving_atom": 120}]}, {"point": "saddle 2", "what": "Between the two ends of its descents, H18 moves from O9 to O5.", "unstable_mode_per_cm": "528i", "that_mode_mostly_changes": ["O5–H18", "O9–H18"], "free_energy_at_25_C_kJ_per_mol": {"ωB97M-V": 42.1, "PBE0-D3(BJ)": 37.9, "r²SCAN-D4": 29.3, "LC-ωPBE-D3(BJ)": 40.4, "CCSD(T)": 54.9, "ωB97M-V in C-PCM": 46.1}, "energy_without_thermal_terms_by_ωB97M-V_kJ_per_mol": -17.3, "centre": "Si2", "centre's_charge": 1.97, "centre's_neighbours": [{"atoms": "Si2–O5", "group": "O(Si), which leaves", "length_ang": 1.818, "bond_order": 0.45, "charge": -0.92, "hydrogen_bonds_accepted": 1}, {"atoms": "Si2–O1", "group": "OH", "length_ang": 1.66, "bond_order": 0.71, "charge": -0.9, "hydrogen_bonds_accepted": 0, "angle_from_the_leaving_atom": 87}, {"atoms": "Si2–F3", "group": "F", "length_ang": 1.701, "bond_order": 0.52, "charge": -0.64, "hydrogen_bonds_accepted": 0, "angle_from_the_leaving_atom": 178}, {"atoms": "Si2–F4", "group": "F", "length_ang": 1.637, "bond_order": 0.59, "charge": -0.6, "hydrogen_bonds_accepted": 0, "angle_from_the_leaving_atom": 88}, {"atoms": "Si2–O7", "group": "OH", "length_ang": 1.673, "bond_order": 0.69, "charge": -0.89, "hydrogen_bonds_accepted": 1, "angle_from_the_leaving_atom": 89}], "other_changing_bonds": [{"atoms": "O5–H18", "length_ang": 1.215, "bond_order": 0.4}, {"atoms": "O9–H18", "length_ang": 1.2, "bond_order": 0.42}]}, {"point": "intermediate 2", "what": "an adduct", "molecules": "Si₂H₆O₃F₂ + 2 H₂O", "free_energy_at_25_C_kJ_per_mol": {"ωB97M-V": 38.5, "PBE0-D3(BJ)": 37.5, "r²SCAN-D4": 30.9, "LC-ωPBE-D3(BJ)": 38.9, "CCSD(T)": 48.6, "ωB97M-V in C-PCM": 38.8}, "energy_without_thermal_terms_by_ωB97M-V_kJ_per_mol": -22.6, "centre": "Si2", "centre's_charge": 1.98, "centre's_neighbours": [{"atoms": "Si2–O5", "group": "OH(Si), which leaves", "length_ang": 1.873, "bond_order": 0.4, "charge": -0.85, "hydrogen_bonds_accepted": 0}, {"atoms": "Si2–O1", "group": "OH", "length_ang": 1.653, "bond_order": 0.72, "charge": -0.9, "hydrogen_bonds_accepted": 0, "angle_from_the_leaving_atom": 85}, {"atoms": "Si2–F3", "group": "F", "length_ang": 1.684, "bond_order": 0.54, "charge": -0.63, "hydrogen_bonds_accepted": 0, "angle_from_the_leaving_atom": 178}, {"atoms": "Si2–F4", "group": "F", "length_ang": 1.63, "bond_order": 0.6, "charge": -0.6, "hydrogen_bonds_accepted": 0, "angle_from_the_leaving_atom": 87}, {"atoms": "Si2–O7", "group": "OH", "length_ang": 1.664, "bond_order": 0.7, "charge": -0.88, "hydrogen_bonds_accepted": 1, "angle_from_the_leaving_atom": 88}], "imaginary_modes_counted_as_real_per_cm": ["8i"]}, {"point": "saddle 3", "what": "Between the two ends of its descents, Si2–O5 breaks.", "unstable_mode_per_cm": "132i", "that_mode_mostly_changes": ["Si2–O5"], "free_energy_at_25_C_kJ_per_mol": {"ωB97M-V": 40.9, "PBE0-D3(BJ)": 45.1, "r²SCAN-D4": 38.1, "LC-ωPBE-D3(BJ)": 46.5, "CCSD(T)": 49.7, "ωB97M-V in C-PCM": 42.0}, "energy_without_thermal_terms_by_ωB97M-V_kJ_per_mol": -17.1, "centre": "Si2", "centre's_charge": 2.0, "centre's_neighbours": [{"atoms": "Si2–O5", "group": "OH(Si), which leaves", "length_ang": 2.24, "bond_order": 0.21, "charge": -0.86, "hydrogen_bonds_accepted": 0}, {"atoms": "Si2–O1", "group": "OH", "length_ang": 1.639, "bond_order": 0.74, "charge": -0.9, "hydrogen_bonds_accepted": 0, "angle_from_the_leaving_atom": 78}, {"atoms": "Si2–F3", "group": "F", "length_ang": 1.643, "bond_order": 0.57, "charge": -0.62, "hydrogen_bonds_accepted": 0, "angle_from_the_leaving_atom": 175}, {"atoms": "Si2–F4", "group": "F", "length_ang": 1.614, "bond_order": 0.61, "charge": -0.59, "hydrogen_bonds_accepted": 0, "angle_from_the_leaving_atom": 80}, {"atoms": "Si2–O7", "group": "OH", "length_ang": 1.615, "bond_order": 0.81, "charge": -0.93, "hydrogen_bonds_accepted": 0, "angle_from_the_leaving_atom": 87}]}, {"point": "the products' complex", "molecules": "SiH₂O₂F₂ + SiH₄O + 2 H₂O", "free_energy_at_25_C_kJ_per_mol": {"ωB97M-V": 18.9, "PBE0-D3(BJ)": 12.3, "r²SCAN-D4": 10.0, "LC-ωPBE-D3(BJ)": 19.7, "CCSD(T)": 23.3, "ωB97M-V in C-PCM": 19.0}, "energy_without_thermal_terms_by_ωB97M-V_kJ_per_mol": -33.9, "centre": "Si2", "centre's_charge": 2.06, "centre's_neighbours": [{"atoms": "Si2–O5", "group": "OH(Si), which leaves", "length_ang": 3.574, "bond_order": 0, "charge": -0.89, "hydrogen_bonds_accepted": 1}, {"atoms": "Si2–O1", "group": "OH", "length_ang": 1.608, "bond_order": 0.81, "charge": -0.94, "hydrogen_bonds_accepted": 0}, {"atoms": "Si2–F3", "group": "F", "length_ang": 1.603, "bond_order": 0.63, "charge": -0.59, "hydrogen_bonds_accepted": 0}, {"atoms": "Si2–F4", "group": "F", "length_ang": 1.604, "bond_order": 0.63, "charge": -0.58, "hydrogen_bonds_accepted": 0}, {"atoms": "Si2–O8", "group": "OH", "length_ang": 1.6, "bond_order": 0.83, "charge": -0.94, "hydrogen_bonds_accepted": 0}]}], "barrier": {"at_25_C_kJ_per_mol": {"ωB97M-V": 52.7, "PBE0-D3(BJ)": 55.1, "r²SCAN-D4": 49.3, "LC-ωPBE-D3(BJ)": 56.2, "CCSD(T)": 61.4, "ωB97M-V in C-PCM": 55.4}, "range_over_the_methods_kJ_per_mol": 12.1, "that_range_as_percent_of_ωB97M-V's_barrier": 23, "by_ωB97M-V_it_runs": "from the separate reactants to saddle 1", "its_parts_by_ωB97M-V_kJ_per_mol": {"energy_in_a_vacuum": -16.2, "the_continuum": 12.0, "zero_point_energy": 11.3, "thermal_enthalpy": -2.8, "minus_T_times_entropy": 48.5}, "the_same_rise_by_the_structures'_B3LYP-D4_kJ_per_mol": 57.7}, "rates": [{"celsius": 25, "barrier_by_ωB97M-V_kJ_per_mol": 52.7, "log10_of_the_rate_per_second_in_pure_water": {"ωB97M-V": 3.6, "PBE0-D3(BJ)": 3.1, "r²SCAN-D4": 4.2, "LC-ωPBE-D3(BJ)": 2.9, "CCSD(T)": 2.0, "ωB97M-V in C-PCM": 3.1}}, {"celsius": 80, "barrier_by_ωB97M-V_kJ_per_mol": 61.8, "log10_of_the_rate_per_second_in_pure_water": {"ωB97M-V": 3.7, "PBE0-D3(BJ)": 3.4, "r²SCAN-D4": 4.2, "LC-ωPBE-D3(BJ)": 3.2, "CCSD(T)": 2.4, "ωB97M-V in C-PCM": 3.3}}, {"celsius": 160, "barrier_by_ωB97M-V_kJ_per_mol": 75.1, "log10_of_the_rate_per_second_in_pure_water": {"ωB97M-V": 3.9, "PBE0-D3(BJ)": 3.6, "r²SCAN-D4": 4.3, "LC-ωPBE-D3(BJ)": 3.5, "CCSD(T)": 2.9, "ωB97M-V in C-PCM": 3.6}}], "net_reaction": {"about": "That bond's reaction with the neutral reagent, between separate molecules in the continuum with no explicit water, each at 1 mol/L but for water, which is pure. Against eight measured equilibria, ωB97M-V's net reactions are 28 kJ/mol (109%) too favourable for the four in which HF replaces a borate's OH, and 6 (47%) off on average for the rest.", "smiles": "O + O[Si](F)(F)O[SiH3] >> O[SiH3] + O[Si](O)(F)F", "free_energy_at_25_C_kJ_per_mol": {"ωB97M-V": 1.2, "PBE0-D3(BJ)": 1.5, "r²SCAN-D4": 0.1, "LC-ωPBE-D3(BJ)": 3.1, "CCSD(T)": 3.9, "ωB97M-V in C-PCM": 1.9}, "energy_without_thermal_terms_by_ωB97M-V_kJ_per_mol": 16.8}, "other_saddles_or_held_points": {"about": "These are the structures' own B3LYP-D4 energies, with no thermal terms, above the reactants' complex. None is on the paths above.", "list": [{"between": ["the reactants' complex", "an adduct"], "is_a_saddle": true, "energy_kJ_per_mol": 19.9, "changing_bonds_ang": ["Si–O 2.21"]}, {"between": ["the products' complex", "intermediate 1"], "is_a_saddle": true, "energy_kJ_per_mol": 52.7, "changing_bonds_ang": ["Si–O 1.90", "O–H 1.22", "O–H 1.20"]}, {"between": ["intermediate 2", "an adduct"], "is_a_saddle": true, "energy_kJ_per_mol": 54.1, "changing_bonds_ang": ["O–H 1.39", "O–H 1.61", "O–H 1.09"]}, {"between": ["intermediate 1", "an adduct"], "is_a_saddle": true, "energy_kJ_per_mol": 62.1, "changing_bonds_ang": ["O–H 2.60"]}]}, "starts_in_the_search": 10984, "series": ["Si–OSiH₃, with OH or F on the centre, in which what changes is the number of F groups on the centre", "Si(OH)F₂–OSiH₃ with each etchant"], "structures_ang": {"the separate cluster": ["O -1.799 0.250 1.042", "Si -0.204 0.268 1.256", "F 0.288 1.692 1.790", "F 0.234 -0.749 2.408", "O 0.548 -0.094 -0.092", "Si 0.784 -0.392 -1.704", "H -2.414 0.453 1.764", "H -0.520 -0.711 -2.328", "H 1.712 -1.537 -1.819", "H 1.371 0.819 -2.318"], "the reactants' complex": ["O 0.466 0.781 1.611", "Si -0.713 1.768 1.161", "F -0.298 3.303 1.336", "F -1.923 1.564 2.182", "O -1.229 1.570 -0.338", "Si -1.366 0.654 -1.714", "O 1.320 -2.201 -0.744", "O -0.217 -2.025 1.535", "O 2.346 0.209 -0.052", "H 1.239 0.597 0.967", "H -0.088 0.716 -2.457", "H -2.464 1.233 -2.518", "H -1.676 -0.743 -1.339", "H 0.764 -2.198 -1.538", "H 0.687 -2.224 0.015", "H -0.054 -1.076 1.707", "H -1.176 -2.094 1.410", "H 2.020 -0.655 -0.420", "H 2.363 0.822 -0.804"], "saddle 1": ["O 0.740 -1.340 -2.640", "Si 0.497 -1.310 -0.995", "F 2.029 -0.958 -0.649", "F -0.069 -2.812 -0.796", "O -0.583 -0.112 -0.797", "Si -2.072 0.335 -0.231", "O 0.509 -1.477 1.175", "O 1.104 2.374 -0.109", "O 1.020 0.913 2.227", "H 0.674 -0.599 1.630", "H -2.054 1.803 -0.054", "H -2.345 -0.335 1.062", "H -3.103 -0.050 -1.222", "H -0.298 -1.843 1.570", "H 1.067 1.496 1.430", "H 1.997 2.431 -0.482", "H -0.035 -1.538 -3.186", "H 0.289 1.267 2.757", "H 0.633 1.755 -0.692"], "intermediate 1": ["O 1.379 -0.298 -0.678", "Si 0.233 0.054 0.505", "F 0.268 -1.585 1.061", "F 0.139 1.630 -0.101", "O 0.676 0.612 2.004", "Si 1.016 -0.086 3.457", "O -2.001 0.561 -2.263", "O -1.413 -0.132 0.105", "O 0.330 0.332 -3.137", "H 1.697 -1.213 -0.653", "H 2.175 -1.008 3.360", "H -0.155 -0.825 3.990", "H 1.356 1.013 4.393", "H -1.775 -1.008 0.309", "H -2.290 1.490 -2.306", "H -1.045 0.486 -2.721", "H -1.845 0.314 -1.265", "H 0.435 -0.415 -3.748", "H 0.820 0.078 -2.311"], "saddle 2": ["O -0.473 -2.522 0.199", "Si 0.666 -1.359 -0.124", "F 1.954 -2.459 0.037", "F 1.112 -1.043 -1.667", "O -0.715 -0.198 -0.346", "Si -2.316 -0.411 0.104", "O 1.301 -0.341 1.043", "O 1.639 2.358 0.632", "O -0.129 1.974 -1.220", "H -0.126 -3.395 0.433", "H -2.945 0.913 -0.115", "H -2.416 -0.777 1.533", "H -2.987 -1.417 -0.746", "H 2.123 -0.675 1.433", "H 1.549 1.413 0.907", "H 1.313 2.881 1.381", "H 0.583 2.274 -0.562", "H -0.427 0.880 -0.827", "H 0.295 1.903 -2.092"], "intermediate 2": ["O -0.478 -2.501 0.207", "Si 0.708 -1.399 -0.128", "F 1.964 -2.510 0.036", "F 1.114 -1.084 -1.674", "O -0.712 -0.199 -0.359", "Si -2.327 -0.407 0.114", "O 1.327 -0.355 1.010", "O 1.631 2.385 0.697", "O -0.124 2.042 -1.290", "H -0.180 -3.388 0.459", "H -2.935 0.923 -0.113", "H -2.384 -0.762 1.545", "H -2.988 -1.418 -0.732", "H 2.154 -0.664 1.411", "H 1.529 1.430 0.915", "H 1.266 2.862 1.458", "H 0.558 2.329 -0.622", "H -0.464 0.733 -0.794", "H 0.339 1.983 -2.140"], "saddle 3": ["O -2.172 1.309 0.767", "Si -0.586 1.648 1.000", "F -0.725 2.858 2.102", "F 0.121 2.523 -0.157", "O -0.487 0.108 -0.624", "Si -1.631 -1.084 -0.889", "O 0.391 0.679 1.847", "O 1.989 -0.349 -1.523", "O 1.588 -1.562 0.967", "H -2.797 1.775 1.344", "H -2.028 -1.698 0.397", "H -2.812 -0.511 -1.570", "H -0.997 -2.103 -1.760", "H 1.931 -1.270 0.096", "H 0.778 -0.161 1.484", "H 2.568 0.427 -1.589", "H 2.079 -0.813 -2.371", "H 2.373 -1.758 1.501", "H 0.417 -0.019 -1.022"], "the products' complex": ["O -0.803 -2.079 0.094", "Si 0.312 -2.200 1.245", "F 1.397 -3.323 0.882", "F -0.425 -2.804 2.536", "O -0.292 -0.091 -1.576", "Si 1.280 0.194 -2.039", "O -1.659 1.896 -0.401", "O 1.136 -0.871 1.584", "O 0.005 1.466 1.782", "H -0.672 -1.364 -0.592", "H 1.984 -1.103 -1.923", "H 1.905 1.206 -1.154", "H 1.333 0.671 -3.443", "H -1.601 2.779 -0.803", "H -2.609 1.728 -0.287", "H -0.828 0.668 -1.221", "H 0.678 0.027 1.663", "H -0.633 1.645 1.053", "H -0.509 1.556 2.600"]}, "run_times": ["search by a learned potential (OrbMol-v2) plus a model of solvation, 2 runs (9 to 19 atoms): 269 to 1,240 s each on 16 vCPUs (AMD EPYC).", "convergence of saddles, with the descents to their ends, by B3LYP-D4 in C-PCM water, in PySCF, 8 runs (19 atoms): 191 to 670 s each on 8 vCPUs (AMD EPYC).", "relaxation of the lowest candidates by B3LYP-D4 in C-PCM water, in PySCF, 4 runs (19 atoms): 219 to 288 s each on 8 vCPUs (AMD EPYC, Intel Xeon).", "vibrations by B3LYP-D4 in C-PCM water, in PySCF, 7 runs (19 atoms): 209 to 652 s each on 16 vCPUs (AMD EPYC, Intel Xeon).", "def2-TZVPD single points in PySCF, in four functionals in SMD water, and in ωB97M-V also in C-PCM and a vacuum, 15 runs (3 to 19 atoms): 18 to 613 s each on 4 vCPUs (AMD EPYC, Intel Xeon).", "search by a learned potential (OrbMol-v2) plus a model of solvation, 4 runs (3 to 10 atoms): 10 to 237 s each on 4 vCPUs (AMD EPYC, Intel Xeon).", "relaxation of the lowest candidates by B3LYP-D4 in C-PCM water, in PySCF, 5 runs (3 to 10 atoms): 17 to 294 s each on 4 vCPUs (AMD EPYC).", "vibrations by B3LYP-D4 in C-PCM water, in PySCF, 5 runs (3 to 10 atoms): 7 to 150 s each on 4 vCPUs (AMD EPYC, Intel Xeon)."]}